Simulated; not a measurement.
{"formula": "Cu4Au5Ga2", "space_group": "C2/m", "property": "relaxed structure and formation energy", "method": {"name": "r²SCAN", "program": "our DFT code", "known_error": "On alloys and other crystals with few anions or none in our tests, it missed measured formation enthalpies by 0.05 eV per atom and volumes by 1.5% on average. Its competing phases and elements may have used any of our builds. Put on one zero, their energies agreed within 0.13 meV per atom in nine of ten, but about one magnetic run in fifty ended in another state."}, "notes": ["A learned potential took the relaxation's first steps, and DFT finished it. No distortion of lower symmetry was looked for, except any that an order of spins or orbitals brings, so the crystal may be unstable against one.", "The values with spin–orbit coupling rest on a further run, with no atom moved. All the others leave it out. In our tests on six compounds, our DFT code and VASP differed by 0.01 eV per atom on average in the coupling's effect on the formation energy.", "The hull is built from a list of measured and predicted phases of these elements, in the same method. Most of those were relaxed by a learned potential and then loosely by DFT, which in a few left the potential's cell as it was.", "In our tests the cohesive energies of 22 transition metals missed by 0.4 eV per atom on average, and a compound carries its elements' errors in proportion.", "The states at the Fermi level are averaged over about 0.1 eV.", "A label such as Cu1 counts that element's sites, in the structure's order.", "The formation energy is relative to fcc Cu, fcc Au and α-Ga.", "Our list of phases has no other structure of this formula, so none was compared."], "structure": {"cell": {"a": 8.869, "b": 3.812, "c": 10.018, "beta": 102.89}, "sites": [["Cu", "4i", 0.163, 0, 0.2653], ["Cu", "4i", 0.4471, 0, 0.1847], ["Au", "2a", 0, 0, 0], ["Au", "4i", 0.2716, 0, 0.8943], ["Au", "4i", 0.3681, 0, 0.5587], ["Ga", "4i", 0.0986, 0, 0.6451]], "relaxed_in": "r²SCAN", "before_relaxation": {"source": "a calculated one from the Alexandria database", "space_group": "C2/m", "cell": {"a": 8.809, "b": 3.9, "c": 10.338, "beta": 104.35}, "sites": [["Cu", "4i", 0.1695, 0, 0.2672], ["Cu", "4i", 0.4478, 0, 0.1828], ["Au", "2a", 0, 0, 0], ["Au", "4i", 0.2714, 0, 0.8943], ["Au", "4i", 0.369, 0, 0.5609], ["Ga", "4i", 0.0967, 0, 0.6455]]}}, "values": {"formation_energy_eV_per_atom": -0.071, "energy_above_hull_meV_per_atom": 41, "cohesive_energy_eV_per_atom": 3.56, "band_gap_eV": 0.0, "states_at_fermi_level_per_eV_per_atom": 0.27, "unenhanced_sommerfeld_coefficient_mJ_per_K2_per_mol_of_atoms": 0.65, "density_g_per_cm3": 13.87, "volume_Å3_per_atom": 15.01, "magnetic_order": "none", "formation_energy_with_spin_orbit_eV_per_atom": -0.083, "band_gap_with_spin_orbit_eV": 0.0, "states_at_fermi_level_with_spin_orbit_per_eV_per_atom": 0.28, "dimensions_of_bonding": 3, "is_polar": false, "nearest_neighbours_Å": {"Au–Ga": 2.62, "Cu–Au": 2.63, "Cu–Ga": 2.65}, "neighbours": {"Cu1": "6 Au (5 at 2.63 to 2.73 and 1 at 3.09 Å), 3 Ga (1 at 2.67 and 2 at 2.84 Å) and 3 Cu (2 at 2.69 and 1 at 2.81 Å) [cuboctahedron]", "Cu2": "2 Ga at 2.65 Å, 3 Cu (2 at 2.69 and 1 at 2.81 Å) and 7 Au at 2.71 to 2.98 Å [cuboctahedron]", "Au1": "6 Cu (2 at 2.73 and 4 at 2.77 Å) and 6 Au (4 at 2.81 and 2 at 2.84 Å) [cuboctahedron]", "Au2": "1 Ga at 2.62 Å, 6 Cu at 2.63 to 2.98 Å and 5 Au (2 at 2.81, 1 at 2.84 and 2 at 2.94 Å) [cuboctahedron]", "Au3": "4 Cu (2 at 2.65, 1 at 2.72 and 1 at 3.09 Å), 5 Ga (1 at 2.72, 2 at 2.79 and 2 at 2.86 Å) and 3 Au (1 at 2.84 and 2 at 2.88 Å) [cuboctahedron]", "Ga": "6 Au at 2.62 to 2.86 Å, 5 Cu (2 at 2.65, 1 at 2.67 and 2 at 2.84 Å) and 1 Ga at 3.04 Å [cuboctahedron]"}, "lowest_mixture_of_other_formulas": [{"formula": "CuAu", "space_group": "P4/mmm", "share_of_atoms": 0.455, "formation_energy_eV_per_atom": -0.055, "structure_is_from": "the Materials Project"}, {"formula": "AuGa", "space_group": "Pnma", "share_of_atoms": 0.364, "formation_energy_eV_per_atom": -0.219, "structure_is_from": "the Materials Project"}, {"formula": "Cu3Au", "space_group": "Pm-3m", "share_of_atoms": 0.182, "formation_energy_eV_per_atom": -0.041, "structure_is_from": "the Materials Project"}], "energy_above_that_mixture_meV_per_atom": 41}, "notes_on_the_results": {"notes": ["No lower state came from starting with parallel spins."]}, "run_times": {"relaxation_and_ground_state": ["The learned potential PET-MAD, first guess at the structure, which DFT may not use (11 atoms): 14 s on 4 vCPUs (AMD EPYC).", "Our DFT code, r²SCAN single point, 2 runs (11 atoms): 17 s (60 k-points, spin-polarised) and 17 s (200 k-points, light settings) on 4 vCPUs (AMD EPYC).", "Our DFT code, r²SCAN single point, 3 runs (11 atoms): from 9 s (200 k-points, spin-polarised, light settings) to 15 s (540 k-points) on 16 vCPUs, summing to 35 s.", "Our DFT code, r²SCAN relaxation, 2 runs (11 atoms): 14 s (240 k-points, 6 steps) and 25 s (540 k-points, 5 steps) on 16 vCPUs (AMD EPYC).", "Our DFT code, r²SCAN single point with band energies (11 atoms, 300 k-points, bands at 390 k-points): 20 s on 16 vCPUs (AMD EPYC).", "Our DFT code, r²SCAN single point with density of states (11 atoms, 128 k-points, 1,024-point k-mesh for the density of states): 14 s on 16 vCPUs (AMD EPYC).", "Our DFT code, r²SCAN+SOC single point with density of states (11 atoms, 128 k-points, 1,024-point k-mesh for the density of states): 57 s on 16 vCPUs (AMD EPYC).", "Together these used 47 vCPU-minutes."]}}